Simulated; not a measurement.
{"formula": "Dy5Ir4Si10", "space_group": "P4/mbm", "property": "orbital make-up of the electronic states", "method": {"name": "r²SCAN, with Löwdin's projections of the states", "program": "our DFT code", "known_error": "In our tests on 61 crystals, our DFT code and VASP agreed within 0.05 eV on a centre and 1 point on a share nine times in ten, but another choice of orbitals often changes a share by 10 to 60% of itself, and typically moves a centre by 0.1 eV, or by 0.3 for an early metal's d and 0.7 for a metal's p."}, "notes": ["Our DFT code projects the states on free atoms' orbitals, made orthogonal by Löwdin's method, and our own script averages over energy, so counts and shares are approximate.", "A shell's centre is the mean energy of the middle 80% of its filled states, over all its element's atoms, and its marks are the means around their 10% and 90% points. Its count includes its share of the bonds, so a formally empty shell has one too.", "Energies are from the Fermi level, and states are counted down to −12 eV, or −17 for Dy 5d and Si 3p. A shell may have gaps between its marks, so its centre is a mean and needn't be a level. Weight in a distant band can pull a mark far out, and the centre too.", "Densities of states are of both spins, and are converged to about 5%, except beside narrow peaks and in dips. Those at the Fermi level are averaged over about 0.1 eV, so beside a steep edge they take in its tail.", "The rest of the states lies in shells that aren't named, such as most elements' outer s, or in no orbital, as between the atoms. Most metals' empty p shells aren't projected on, so their neighbours' counts and shares take in part of that weight.", "The d shell of Dy is wide enough to take in part of the neighbours' states, so its weight in the filled states and at the Fermi level can be too high.", "These states are calculated without spin–orbit coupling, which would split Ir 5d.", "The remaining notes are on the crystal's structure and ground state.", "Dy is calculated as trivalent, with its 4f electrons held in the core, so their moment and levels are left out. Its PAW file is pslibrary's, regenerated with an added f projector that was set by agreement with VASP.", "The ground state's values with spin–orbit coupling are our DFT code's without it, plus the changes that VASP finds in r²SCAN, since our DFT code can't add it with our PAW files that hold 4f electrons in the core."], "structure": {"cell": {"a": 12.591, "c": 4.254}, "sites": [["Dy", "2a", 0, 0, 0], ["Dy", "4h", 0.1144, 0.6144, 0.5], ["Dy", "4h", 0.3248, 0.8248, 0.5], ["Ir", "8i", 0.0201, 0.2445, 0], ["Si", "4g", 0.4334, 0.9334, 0], ["Si", "8i", 0.1638, 0.7985, 0], ["Si", "8j", 0.0017, 0.1576, 0.5]], "relaxed_in": "r²SCAN", "starting_structure": "a calculated one from the Materials Project"}, "values": {"filled_shells": {"Dy 5d": {"electrons_per_atom": 2.3, "centre_eV": -3.05, "lower_mark_eV": -8.4, "upper_mark_eV": -0.5}, "Ir 5d": {"electrons_per_atom": 8.1, "centre_eV": -3.58, "lower_mark_eV": -5.8, "upper_mark_eV": -1.3}, "Si 3p": {"electrons_per_atom": 2.8, "centre_eV": -3.53, "lower_mark_eV": -7.2, "upper_mark_eV": -0.9}}, "states_at_the_fermi_level_per_eV_per_atom": 0.35, "mean_states_per_eV_per_atom_in_ranges_from_the_fermi_level": {"−1.5 to 0 eV": 0.51, "−0.3 to 0 eV": 0.4, "0 to 0.3 eV": 0.33, "0 to 1.5 eV": 0.25}, "shares_at_the_fermi_level_percent": {"Si 3p": 34, "Dy 5d": 34, "Ir 5d": 20, "the rest": 12}, "states_at_the_fermi_level_per_eV_per_atom_of_its_element": {"Dy 5d": 0.45, "Ir 5d": 0.33, "Si 3p": 0.23}}, "ground_state": {"method": "r²SCAN", "program": "our DFT code", "energy_above_hull_meV_per_atom": 30, "magnetic_order_without_4f_moments": "none"}, "notes_on_the_results": {"notes": ["Within 1.5 eV of the Fermi level the density of states, per eV and atom and averaged over about 0.1 eV, is highest (0.77) at the lower end of that range. Within 1.5 eV of the Fermi level it is lowest (0.15) at +0.85 eV."]}, "run_times": {"this_property": ["Our DFT code, r²SCAN single point with density of states (38 atoms, 72 k-points, 576-point k-mesh for the density of states): 2.0 min on 16 vCPUs (AMD EPYC)."]}}